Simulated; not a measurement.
{"formula": "NpNiSi3", "space_group": "I4mm", "property": "orbital make-up of the electronic states", "method": {"name": "r²SCAN, with Löwdin's projections of the states", "program": "our DFT code", "known_error": "In our tests on 61 crystals, our DFT code and VASP agreed within 0.05 eV on a centre and 1 point on a share nine times in ten, but another choice of orbitals often changes a share by 10 to 60% of itself, and typically moves a centre by 0.1 eV, or by 0.3 for an early metal's d and 0.7 for a metal's p."}, "notes": ["Our DFT code projects the states on free atoms' orbitals, made orthogonal by Löwdin's method, and our own script averages over energy, so counts and shares are approximate.", "A shell's centre is the mean energy of the middle 80% of its filled states, over all its element's atoms, and its marks are the means around their 10% and 90% points. Its count includes its share of the bonds, so a formally empty shell has one too.", "Energies are from the Fermi level, and states are counted down to −12 eV, or −17 for Np 6d and Si 3p. A shell may have gaps between its marks, so its centre is a mean and needn't be a level. Weight in a distant band can pull a mark far out, and the centre too.", "In reality the 5f states of Np are much changed by spin–orbit coupling and by correlation, which are left out, so their figures are only a rough guide.", "Densities of states are of both spins, and are converged to about 5%, except beside narrow peaks and in dips. Those at the Fermi level are averaged over about 0.1 eV, so beside a steep edge they take in its tail.", "The rest of the states lies in shells that aren't named, such as most elements' outer s, or in no orbital, as between the atoms. Most metals' empty p shells aren't projected on, so their neighbours' counts and shares take in part of that weight.", "The d shell of Np is wide enough to take in part of the neighbours' states, so its weight in the filled states and at the Fermi level can be too high.", "The remaining notes are on the crystal's structure and ground state.", "A partly filled 5f shell has several states in r²SCAN, and a calculation can end in one that is up to 0.1 eV per atom above the lowest, with another gap and another ranking of the magnetic orders. In our tests, r²SCAN's volumes for metals with moments on uranium, plutonium or americium ran from 6% too small to 15% too large.", "The ground state's moments on neptunium are the spins alone, without the orbital moments that spin–orbit coupling brings. The real moments on neptunium, and their order, may be quite different, and in many such metals they vanish.", "DFT can miss strong correlation in the 5f bands of neptunium, so the real states at the Fermi level may be quite different.", "r²SCAN can give a metal moments that are too large, or that the real one lacks, and can choose the wrong order."], "caution": "The crystal's structure or ground state is in some doubt; see the notes after the results.", "structure": {"cell": {"a": 4.115, "c": 9.321}, "sites": [["Np", "2a", 0, 0, 0], ["Ni", "2a", 0, 0, 0.3464], ["Si", "2a", 0, 0, 0.5875], ["Si", "4b", 0, 0.5, 0.2422]], "relaxed_in": "r²SCAN", "starting_structure": "a calculated one from the Open Quantum Materials Database"}, "values": {"filled_shells": {"Np 6d": {"electrons_per_atom": 2.7, "centre_eV": -4.19, "lower_mark_eV": -9.6, "upper_mark_eV": -1.0}, "Np 5f": {"electrons_per_atom": 4.2, "centre_eV": -1.09, "lower_mark_eV": -2.3, "upper_mark_eV": -0.6}, "Ni 3d": {"electrons_per_atom": 8.9, "centre_eV": -3.16, "lower_mark_eV": -4.7, "upper_mark_eV": -1.8}, "Si 3p": {"electrons_per_atom": 2.6, "centre_eV": -4.39, "lower_mark_eV": -9.1, "upper_mark_eV": -1.4}}, "states_at_the_fermi_level_per_eV_per_atom": 0.3, "mean_states_per_eV_per_atom_in_ranges_from_the_fermi_level": {"−1.5 to 0 eV": 0.76, "−0.3 to 0 eV": 0.35, "0 to 0.3 eV": 0.32, "0 to 1.5 eV": 0.72}, "shares_at_the_fermi_level_percent": {"Np 5f": 37, "Si 3p": 25, "Np 6d": 15, "Ni 3d": 9, "the rest": 13}, "states_at_the_fermi_level_per_eV_per_atom_of_its_element": {"Np 6d": 0.24, "Np 5f": 0.56, "Ni 3d": 0.14, "Si 3p": 0.13}}, "ground_state": {"method": "r²SCAN", "program": "our DFT code", "energy_above_hull_meV_per_atom": 5, "magnetic_order": "ferromagnetic", "kind_of_order_is_decided_in_this_method": false}, "notes_on_the_results": {"notes": ["Within 1.5 eV of the Fermi level the density of states, per eV and atom and averaged over about 0.1 eV, is highest (1.76) at −1.05 eV. It stays above half of that from −1.28 to −0.78 eV. Within 1.5 eV of the Fermi level it is lowest (0.30) at +0.05 eV.", "The remaining notes are on the crystal's structure and ground state.", "The magnetic order is undecided, since an order that lay near or below parallel spins in rougher runs has no final run on this structure.", "A distortion to a lower symmetry strains the crystal by up to 0.3% and shifts atoms by up to 0.03 Å, which is averaged out in the structure that is given."]}, "run_times": {"this_property": ["Our DFT code, r²SCAN single point with density of states (10 atoms, 10×10×10 k-mesh, 17×17×17 k-mesh for the density of states, spin-polarised): 7.1 min on 16 vCPUs (Intel Xeon)."]}}